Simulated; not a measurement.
{"material": "P-3m1 Ta₂C(0001) on I4/mmm WSi₂(001)", "family": "joints between two conductors", "design": {"substrate": "WSi2", "film": "Ta2C", "fit": 1}, "method": "One abrupt interface between two stoichiometric slabs in vacuum, at 0 K, with the film strained to the substrate. Indices are on the axes of each space group's standard setting. Each crystal was relaxed beforehand in r²SCAN+rVV10 in VASP. The learned potential PET-MAD ranked its faces and endings, and with D3 chose the arrangement, and but for magnetic metals and some other magnets set the film's thinning and inner displacements and each slab's far face, which DFT holds as they are. r²SCAN+rVV10 in our DFT code (PAW, 480 eV, dipole correction) relaxed up to 6 Å on each side of the interface, and the same atoms of each slab alone, for up to three pairs of endings. The values are those of the pair with the highest work of separation less the cost of its two cuts, which is the potential's less what the bare slabs gain in DFT.", "check_against_measurements": {"summary": "The works were compared with published values for 30 pairs. The 6 pairs of solid elements, whose values rest on estimated surface energies, were 0.27 J/m² off (root mean square), but the 24 of a metal on a carbide, nitride or boride, mostly measured as liquid drops and then raised by 28% (the median by which the solid metals' calculated surface energies exceed their liquids' measured surface tensions), were 1.3 J/m² too high on average, and their differences hardly beat predicting none (1.15 against 1.26 J/m²). The work functions of 41 faces, nearly all of elements, were 0.31 eV off, and 0.11 eV too low on average. Works between other compounds, and the distance, are unchecked. About a fifth of the library was added after this comparison: most of its magnets, ordered alloys and semimetals, every crystal of over 24 atoms, and those with Pr, Nd or a noble gas.", "properties": {"work of separation": {"bar": "missed, with an error in a change of 1.18 J/m², against a bar of 0.45 and 1.44 for predicting no change", "least_change_taken_as_resolved": "1.45 J/m²"}, "contact potential": {"bar": "missed, with an error in a change of 0.41 eV, against a bar of 0.30 and 0.82 for predicting no change", "least_change_taken_as_resolved": "0.45 eV"}}}, "warnings": ["Nothing tests how far the two crystals would react in time, or whether this interface could be grown. Other faces, endings or oxygen contents can give very different values."], "substrate": {"formula": "WSi2", "space_group": "I4/mmm", "lattice_lengths_A": [3.204, 3.204, 7.795], "face": "(001)", "cells_in_the_ending": 1, "outer_planes_before_relaxing": "Si, W at 1.3 Å, Si at 2.6 Å", "on_the_relaxed_bare_face": "each element's outermost atom lies at a depth of 0.0 Å for Si and 1.2 Å for W", "bare_work_function_eV": 4.61}, "film": {"formula": "Ta2C", "space_group": "P-3m1", "lattice_lengths_A": [3.103, 3.103, 4.935], "face": "(0001)", "cells_in_the_ending": 1, "outer_planes_before_relaxing": "Ta, C at 1.3 Å, Ta at 2.5 Å", "on_the_relaxed_bare_face": "each element's outermost atom lies at a depth of 0.0 Å for Ta and 1.2 Å for C", "note": "The lattice lengths are the unstrained crystal's, and the bare levels the strained film's.", "bare_work_function_eV": 5.04}, "fit": "6 cells of Ta₂C(0001) on 5 of WSi₂(001), with [11-20] along [100], in 51.3 Å² and 99 atoms; the film is strained by +3.2% and −0.6% in the plane and −0.7% along its normal", "values": {"work_of_separation_J_per_m2": 4.96, "shortest_distance_across_A": 2.4, "contact_potential_eV": 0.43}, "standard_errors": {}, "definitions": {"work_of_separation_J_per_m2": "The energy to part the interface into two relaxed slabs, with the film still strained.", "shortest_distance_across_A": "The shortest distance between an atom of the substrate and one of the film.", "contact_potential_eV": "The film's work function less the substrate's, on the bare faces that join."}, "search": ["the learned potential PET-MAD, with D3's dispersion, relaxed 32 placings, and has a work of separation of 4.94 J/m² for this one", "WSi₂ ends, before relaxing and in one cell of its face, in Si, W at 1.3 Å, Si at 2.6 Å", "Ta₂C ends, before relaxing and in one cell of its face, in Ta, C at 1.3 Å, Ta at 2.5 Å"], "other_endings": [], "bonding": "shortest distance across 2.40 Å (Ta–Si, the film's atom first); contacts within 1.17 times their covalent radii and 0.7 Å of both atoms' shortest: Ta–Si 27.3 per nm² at 2.40–3.04 Å, Ta–W 3.9 per nm² at 3.30–3.33 Å", "structure": {"cell_A": [[3.204, 0.0, 0.0], [0.0, 16.018, 0.0], [0.0, 0.0, 38.4]], "symbols": "Si W Si Si W Si Si W Si Si W Si Si W Si Si W Si Si W Si Si W Si Si W Si Si W Si Si W Si Si W Si Si W Si Si W Si Si W Si Ta C Ta Ta C Ta Ta C Ta Ta C Ta Ta C Ta Ta C Ta Ta C Ta Ta C Ta Ta C Ta Ta C Ta Ta C Ta Ta C Ta Ta C Ta Ta C Ta Ta C Ta Ta C Ta Ta C Ta Ta C Ta", "substrate_atoms": 45, "positions_from_the_learned_potential_A": [[1.61, 1.6, 6.96], [0.0, 16.02, 8.24], [1.61, 1.6, 9.49], [0.0, 16.02, 10.79], [1.6, 1.6, 12.08], [0.0, 16.01, 13.41], [1.6, 1.6, 14.68], [3.2, 0.07, 16.09], [1.61, 2.04, 17.18], [1.61, 4.8, 6.96], [0.0, 3.2, 8.24], [1.61, 4.8, 9.49], [0.0, 3.2, 10.79], [1.6, 4.81, 12.08], [0.0, 3.21, 13.33], [1.61, 4.87, 14.63], [0.0, 3.29, 15.82], [1.6, 4.68, 17.19], [1.61, 8.01, 6.96], [0.0, 6.41, 8.24], [1.61, 8.01, 9.49], [0.0, 6.41, 10.79], [1.6, 8.01, 12.08], [0.0, 6.41, 13.35], [1.6, 7.94, 14.63], [0.0, 6.4, 15.96], [1.61, 8.13, 17.17], [1.61, 11.21, 6.96], [0.0, 9.61, 8.24], [1.61, 11.21, 9.49], [0.0, 9.61, 10.79], [1.6, 11.21, 12.08], [0.0, 9.61, 13.33], [1.6, 11.23, 14.7], [0.0, 9.53, 15.82], [1.6, 10.73, 17.21], [1.61, 14.41, 6.96], [0.0, 12.81, 8.24], [1.61, 14.41, 9.49], [0.0, 12.81, 10.79], [1.6, 14.42, 12.08], [0.0, 12.82, 13.42], [1.6, 14.41, 14.81], [3.2, 12.75, 16.11], [1.6, 14.45, 17.3], [1.61, 15.4, 31.44], [0.0, 0.27, 30.2], [0.0, 14.51, 28.98], [1.6, 15.37, 26.57], [0.0, 0.24, 25.33], [0.0, 14.48, 24.09], [1.6, 15.35, 21.78], [0.0, 0.2, 20.55], [0.0, 14.44, 19.31], [0.0, 12.73, 31.44], [1.61, 13.62, 30.2], [1.61, 11.84, 28.98], [0.0, 12.7, 26.57], [1.6, 13.59, 25.33], [1.6, 11.81, 24.09], [0.0, 12.67, 21.76], [1.6, 13.61, 20.61], [1.6, 11.94, 19.3], [1.61, 10.06, 31.44], [0.0, 10.95, 30.2], [0.0, 9.17, 28.98], [1.6, 10.03, 26.57], [0.0, 10.92, 25.33], [0.0, 9.14, 24.09], [1.6, 10.01, 21.65], [0.0, 10.94, 20.44], [0.0, 9.2, 19.13], [0.0, 7.39, 31.44], [1.61, 8.28, 30.2], [1.61, 6.5, 28.98], [0.0, 7.36, 26.57], [1.6, 8.25, 25.33], [1.6, 6.47, 24.09], [0.0, 7.34, 21.6], [1.6, 8.25, 20.41], [1.6, 6.45, 19.13], [1.61, 4.72, 31.44], [0.0, 5.61, 30.2], [0.0, 3.83, 28.98], [1.6, 4.69, 26.57], [0.0, 5.58, 25.33], [0.0, 3.8, 24.09], [1.6, 4.67, 21.6], [0.0, 5.52, 20.33], [0.0, 3.65, 19.14], [0.0, 2.05, 31.44], [1.61, 2.94, 30.2], [1.61, 1.16, 28.98], [0.0, 2.02, 26.57], [1.6, 2.91, 25.33], [1.6, 1.13, 24.09], [0.0, 2.02, 21.7], [1.6, 2.83, 20.44], [1.6, 0.95, 19.32]], "relaxed_positions_A": [[1.61, 1.6, 6.96], [0.0, 16.02, 8.24], [1.61, 1.6, 9.49], [0.0, 16.02, 10.79], [1.6, 1.6, 12.08], [0.0, 16.0, 13.42], [1.6, 1.59, 14.69], [3.2, 0.05, 16.09], [1.6, 2.0, 17.18], [1.61, 4.8, 6.96], [0.0, 3.2, 8.24], [1.61, 4.8, 9.49], [0.0, 3.2, 10.79], [1.6, 4.81, 12.08], [-0.0, 3.2, 13.34], [1.6, 4.87, 14.65], [0.0, 3.29, 15.86], [1.6, 4.67, 17.21], [1.61, 8.01, 6.96], [0.0, 6.41, 8.24], [1.61, 8.01, 9.49], [0.0, 6.41, 10.79], [1.6, 8.01, 12.08], [0.0, 6.4, 13.36], [1.6, 7.94, 14.64], [-0.0, 6.41, 16.03], [1.6, 8.14, 17.18], [1.61, 11.21, 6.96], [0.0, 9.61, 8.24], [1.61, 11.21, 9.49], [0.0, 9.61, 10.79], [1.6, 11.21, 12.08], [-0.0, 9.61, 13.34], [1.6, 11.24, 14.71], [-0.0, 9.53, 15.85], [1.6, 10.75, 17.21], [1.61, 14.41, 6.96], [0.0, 12.81, 8.24], [1.61, 14.41, 9.49], [0.0, 12.81, 10.79], [1.6, 14.42, 12.08], [-0.0, 12.82, 13.43], [1.6, 14.41, 14.82], [3.2, 12.74, 16.17], [1.6, 14.47, 17.32], [1.61, 15.43, 31.48], [0.0, 0.3, 30.24], [0.0, 14.54, 29.02], [1.6, 15.4, 26.61], [-0.0, 0.27, 25.37], [0.0, 14.51, 24.13], [1.6, 15.37, 21.79], [-0.0, 0.21, 20.58], [-0.0, 14.45, 19.33], [0.0, 12.76, 31.48], [1.61, 13.65, 30.24], [1.61, 11.87, 29.02], [0.0, 12.73, 26.61], [1.6, 13.62, 25.37], [1.6, 11.84, 24.13], [-0.0, 12.68, 21.77], [1.6, 13.62, 20.63], [1.6, 11.97, 19.29], [1.61, 10.09, 31.48], [0.0, 10.98, 30.24], [0.0, 9.2, 29.02], [1.6, 10.06, 26.61], [-0.0, 10.95, 25.37], [0.0, 9.17, 24.13], [1.6, 10.04, 21.68], [0.0, 10.94, 20.45], [-0.0, 9.22, 19.13], [0.0, 7.42, 31.48], [1.61, 8.31, 30.24], [1.61, 6.53, 29.02], [0.0, 7.39, 26.61], [1.6, 8.28, 25.37], [1.6, 6.5, 24.13], [0.0, 7.37, 21.61], [1.6, 8.28, 20.43], [1.6, 6.46, 19.14], [1.61, 4.75, 31.48], [0.0, 5.64, 30.24], [0.0, 3.86, 29.02], [1.6, 4.72, 26.61], [-0.0, 5.61, 25.37], [0.0, 3.83, 24.13], [1.6, 4.7, 21.62], [0.0, 5.52, 20.35], [0.0, 3.66, 19.16], [0.0, 2.08, 31.48], [1.61, 2.97, 30.24], [1.61, 1.19, 29.02], [0.0, 2.05, 26.61], [1.6, 2.94, 25.37], [1.6, 1.16, 24.13], [-0.0, 2.03, 21.71], [1.6, 2.85, 20.48], [1.6, 0.95, 19.34]], "largest_force_eV_per_A": 0.047}, "run_times": ["structure search with the learned potential PET-MAD and D3 (99 atoms): 127 s on 16 vCPUs (AMD EPYC).", "r²SCAN+rVV10 relaxation of a slab in our DFT code, 3 runs (45 to 99 atoms): 64 to 281 s each on 16 vCPUs (AMD EPYC).", "r²SCAN+rVV10 single point of a slab in our DFT code, 3 runs (45 to 99 atoms): 32 to 182 s each on 16 vCPUs (AMD EPYC)."]}